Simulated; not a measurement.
{"formula": "Mg2Pd9Ag", "space_group": "P4/mmm", "property": "plasma frequency and Fermi velocity", "method": {"name": "r²SCAN", "program": "The DFT code and BoltzTraP2 26.3.1", "known_error": "In our tests on 28 metals, its plasma frequencies missed the measured ones by 13% in the median and were mostly too high, most of all in the magnets Fe and FeSn, at 1.7 and 2.6 times the measured."}, "notes": ["BoltzTraP2 interpolated the bands from 12903 irreducible k-points. The sums over the Fermi surface are at 300 K, without spin–orbit coupling. The plasma frequency is Drude's, unscreened. All electrons are taken to have one mean free path λ, which isn't calculated. Correlations that make electrons heavier are left out."], "values": {"plasma_frequency_eV": 4.93, "rms_fermi_velocity_1e5_m_per_s": 3.92, "resistivity_times_mean_free_path_1e-16_ohm_m2": 10.2, "lowest_plasma_frequency_eV": 4.78, "highest_plasma_frequency_eV": 5.0, "resistivity_times_mean_free_path_along_best_axis_1e-16_ohm_m2": 10.0, "resistivity_times_mean_free_path_along_worst_axis_1e-16_ohm_m2": 10.7}, "structure": {"cell": {"a": 3.939, "c": 11.797}, "sites": [["Mg", "2g", 0, 0, 0.3343], ["Pd", "1c", 0.5, 0.5, 0], ["Pd", "2e", 0, 0.5, 0.5], ["Pd", "2h", 0.5, 0.5, 0.3346], ["Pd", "4i", 0, 0.5, 0.1693], ["Ag", "1a", 0, 0, 0]], "relaxed_in": "r²SCAN", "starting_structure": "a calculated one from the Alexandria database"}, "ground_state": {"method": "r²SCAN", "program": "dft", "energy_above_hull_meV_per_atom": 13, "magnetic_order": "none"}, "notes_on_the_results": {"notes": ["The plasma frequency is 5.00 eV in the ab plane and 4.78 along c, with a root mean square of 4.93. On their own k-mesh, these sums have 0.92 states per eV and atom at the Fermi level.", "The resistivity times λ is 10.0 × 10⁻¹⁶ Ω m² in the ab plane and 10.7 along c, with a harmonic mean of 10.2."]}, "run_times": {"this_property": ["r²SCAN single point with band energies (12 atoms, 256 k-points, bands at 56 k-points): 24 s on 4 vCPUs (AMD EPYC).", "r²SCAN single point with band energies, 36 runs (12 atoms, 256 k-points): from 11 s (bands at 126 k-points) to 69 s (bands at 685 k-points) on 16 vCPUs, summing to 14 min.", "BoltzTraP2, band interpolation and Boltzmann transport, 5 runs (12 atoms, 11 bands): from 9 s (56 irreducible k-points) to 30 s (1,800 irreducible k-points) on 4 vCPUs, summing to 77 s.", "BoltzTraP2, band interpolation and Boltzmann transport, 2 runs (12 atoms, 11 bands): 1.8 min (4,800 irreducible k-points) and 19 min (12,903 irreducible k-points) on 32 vCPUs (AMD EPYC).", "Together these used 15 vCPU-hours."]}}